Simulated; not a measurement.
{"formula": "La6Ir3Cu", "space_group": "P2_1/m", "property": "plasma frequency and Fermi velocity", "method": {"name": "r²SCAN", "program": "The DFT code and BoltzTraP2 26.3.1", "known_error": "In our tests on 28 metals, its plasma frequencies missed the measured ones by 13% in the median and were mostly too high, most of all in the magnets Fe and FeSn, at 1.7 and 2.6 times the measured."}, "notes": ["BoltzTraP2 interpolated the bands from 5392 irreducible k-points. The sums over the Fermi surface are at 300 K, without spin–orbit coupling. The plasma frequency is Drude's, unscreened. All electrons are taken to have one mean free path λ, which isn't calculated. Correlations that make electrons heavier are left out."], "values": {"plasma_frequency_eV": 1.82, "rms_fermi_velocity_1e5_m_per_s": 2.52, "resistivity_times_mean_free_path_1e-16_ohm_m2": 40.4, "lowest_plasma_frequency_eV": 1.6, "highest_plasma_frequency_eV": 2.08, "resistivity_times_mean_free_path_along_best_axis_1e-16_ohm_m2": 32.7, "resistivity_times_mean_free_path_along_worst_axis_1e-16_ohm_m2": 50.8}, "structure": {"cell": {"a": 12.13, "b": 4.251, "c": 12.285, "beta": 110.34}, "sites": [["La", "2e", 0.0486, 0.25, 0.3864], ["La", "2e", 0.2372, 0.25, 0.7766], ["La", "2e", 0.4075, 0.25, 0.5684], ["La", "2e", 0.4421, 0.25, 0.1023], ["La", "2e", 0.74, 0.25, 0.7314], ["La", "2e", 0.9054, 0.25, 0.0569], ["Ir", "2e", -0.0029, 0.25, 0.7864], ["Ir", "2e", 0.4215, 0.25, 0.3385], ["Ir", "2e", 0.6696, 0.25, 0.0571], ["Cu", "2e", 0.8007, 0.25, 0.4386]], "relaxed_in": "r²SCAN", "starting_structure": "a calculated one from the Alexandria database"}, "ground_state": {"method": "r²SCAN", "program": "dft", "energy_above_hull_meV_per_atom": 28, "magnetic_order": "none"}, "notes_on_the_results": {"notes": ["The plasma frequency is 2.08 eV along b, 1.76 at 3° from a and 1.60 at 3° from the normal to the ab plane, with a root mean square of 1.82. On their own k-mesh, these sums have 0.60 states per eV and atom at the Fermi level.", "The resistivity times λ is 32.7 × 10⁻¹⁶ Ω m² along b, 41.8 at 9° from a and 50.8 at 9° from the normal to the ab plane, with a harmonic mean of 40.4."]}, "run_times": {"this_property": ["r²SCAN single point with band energies, 21 runs (20 atoms, 84 k-points): from 55 s (bands at 44 k-points) to 6.5 min (bands at 674 k-points) on 16 vCPUs (Intel Xeon), summing to 56 min.", "BoltzTraP2, band interpolation and Boltzmann transport, 5 runs (20 atoms, 10 bands): from 3 s (44 irreducible k-points) to 16 s (1,955 irreducible k-points) on 4 vCPUs (AMD EPYC), summing to 32 s.", "BoltzTraP2, band interpolation and Boltzmann transport (20 atoms, 10 bands, 5,392 irreducible k-points): 80 s on 32 vCPUs (Intel Xeon).", "Together these used 16 vCPU-hours."]}}